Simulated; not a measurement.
{"material": "amorphous SiO₂/largely crystalline HfO₂ with an oxide layer of 50% Rb and 50% Zr", "family": "dipole layers between amorphous silica and largely crystalline hafnia", "design": {"dopant": "Rb", "codopant": "Zr", "share": 50}, "added_cations_1e14_per_cm2": {"Rb": 3.63, "Zr": 3.63}, "method": "Learned potentials made this structure. NEP89 quenched the two films, and PET-MAD relaxed them, and then, with every mass set to 25 u, melted the middle of the stack at 5000 K, held it at 3200 K for 4.5 ps, cooled it to 1400 K in 9 ps and then to 100 K, and relaxed it. r²SCAN at 500 eV (PAW, Γ point, dipole correction) then relaxed it for up to 12 steps, towards 0.12 eV/Å. Atoms tagged 0 stayed where the potentials put them, and those tagged 2 moved as one body. The undoped stacks' and crystalline oxides' values were calculated beforehand in the DFT code, with the same PAW files. A threshold shift is the vacuum step of a blank, which is the same stack with a layer of HfO₂, less this stack's.", "check_against_measurements": "This method missed its check: for six elements, differences between mean shifts were 0.32 V off, where 0.25 was allowed and predicting no change gives 0.44. That supports a large change's direction, and not its size. The other quantities are unchecked. No measured shift was compared for Rb. No measured shift was compared for Zr.", "limits": "There is no silicon channel, gate metal or fixed charge, and the layer was put at the interface by hand. The potentials have no explicit long-range electrostatics. PET-MAD's energies favour large dipoles more than r²SCAN's do, so it probably exaggerates differences between layers. The slab's free faces can set its gap. The melt's height is fixed by an assumed volume for each oxide, which the added thickness mostly repeats.", "note": "This is one small glass. Its step scatters from glass to glass by 0.6 to 1.2 V, depending on the layer, so only the mean of many is a prediction. A state's shares are as the DFT code divides it among the atoms, and another division would give other shares.", "zero_of_the_shifts": "The blank only adds HfO₂ to HfO₂, which should shift nothing, yet its vacuum step lies 0.26 ± 0.05 V from that of the stack with no layer, for an unknown cause. So the zero of these shifts is unsure by about that much, and those from the blank were mostly more negative than the measured ones.", "threshold_shift_of_all_cells_V": {"mean": -1.13, "standard_error": 0.084, "cells": 127, "mean_from_the_stack_with_no_layer": -0.869}, "r2SCAN": {"vacuum_step_hafnia_less_silica_eV": 0.335, "slab_gap_eV": 3.727, "highest_filled_state_shares": {"O": 0.94, "Si": 0.0, "Hf": 0.03, "Rb": 0.01, "Zr": 0.01}, "lowest_empty_state_shares": {"O": 0.69, "Si": 0.24, "Hf": 0.01, "Rb": 0.06, "Zr": 0.01}, "threshold_shift_V": -1.625, "largest_force_left_eV_per_angstrom": 0.058, "dopants": {"Rb": {"effective_coordination_number": 6.33, "oxygen_bond_angstrom": 2.994, "share_of_its_oxygens_on_Si": 0.52, "share_of_its_oxygens_on_Hf": 0.43}, "Zr": {"effective_coordination_number": 4.77, "oxygen_bond_angstrom": 2.057, "share_of_its_oxygens_on_Si": 0.12, "share_of_its_oxygens_on_Hf": 0.69}}, "Si_O_Si_bridges": 46, "oxygens_on_one_Si": 4, "O_O_bonds": 0}, "structure_from_the_learned_potentials": {"cell_angstrom": [10.5, 10.5, 29.0], "elements": "O O O Si O Si Si Si Si O O O Si O O Si O O Si O Si O O Si O Si O Si O Si O O O O O Si O O Si O Si O O O O O O Si O O O O O O O Si O Si Si Si Si O Si O O O O O Si O O O O Hf O Hf Hf O O O O O O O O O Hf Hf O O O Hf O Hf O O O O Hf O Hf O O O Hf O Hf Hf O O O O Hf Hf Hf O Hf Hf O Hf O O O Hf Hf Hf O O O Hf O Hf O O O O O O O O Hf O O O Rb O O O Zr Zr Rb O Rb Rb Zr O O O O O O Zr", "tags": "101001111001011111000011000010001111110101010010000100011110101101010100221221221222211121211122222122112111212212211112111122121221112121111222111111111111111111", "positions_angstrom": [[2.868, 5.154, 10.06], [8.64, 5.703, 7.484], [1.854, 9.653, 9.028], [5.654, 4.928, 6.674], [6.681, 10.021, 8.783], [5.468, 0.544, 8.815], [0.45, 3.752, 11.689], [3.278, 4.74, 11.565], [1.577, 4.782, 9.158], [6.353, 4.644, 8.12], [8.553, 8.902, 7.366], [0.495, 2.222, 12.14], [1.719, 0.686, 8.465], [8.07, 0.501, 12.536], [7.572, 6.038, 11.756], [8.968, 10.024, 11.597], [4.292, 9.907, 8.677], [0.067, 10.214, 11.781], [2.967, 1.622, 5.896], [2.766, 3.223, 5.585], [8.082, 9.222, 8.863], [2.188, 3.916, 7.954], [7.709, 7.795, 9.64], [1.21, 0.883, 11.513], [8.873, 7.211, 5.337], [7.969, 4.474, 8.331], [9.904, 9.843, 5.325], [2.728, 4.519, 6.538], [9.476, 4.301, 12.169], [0.227, 0.651, 5.866], [0.451, 7.987, 6.706], [4.494, 1.259, 5.402], [6.859, 3.44, 11.604], [8.906, 10.102, 9.953], [8.412, 4.49, 9.835], [3.173, 8.741, 8.967], [1.483, 1.38, 9.936], [5.827, 7.936, 11.613], [8.563, 2.838, 5.943], [2.489, 0.455, 12.355], [8.208, 5.837, 5.913], [5.396, 1.521, 10.136], [2.876, 1.287, 7.49], [5.644, 1.433, 12.719], [8.455, 3.114, 7.556], [5.592, 3.574, 5.809], [10.345, 6.05, 14.759], [9.53, 8.482, 6.152], [0.432, 0.506, 7.481], [6.58, 5.996, 5.866], [1.726, 0.815, 5.204], [3.462, 8.397, 12.979], [4.114, 5.325, 6.8], [0.811, 6.047, 8.492], [7.326, 1.817, 5.527], [7.347, 7.564, 11.211], [6.284, 9.628, 14.108], [6.766, 0.588, 13.608], [4.222, 7.646, 11.8], [1.43, 6.865, 7.24], [5.538, 2.438, 11.477], [1.761, 5.754, 6.089], [8.045, 4.526, 11.387], [0.531, 4.001, 10.093], [8.563, 4.352, 5.257], [4.054, 6.028, 12.151], [5.712, 1.647, 7.641], [3.532, 7.983, 10.353], [5.797, 2.002, 6.07], [8.464, 8.493, 12.0], [2.737, 7.598, 7.871], [9.898, 2.016, 5.562], [8.368, 3.039, 21.983], [9.842, 10.038, 23.368], [4.474, 1.25, 19.887], [9.844, 3.038, 23.368], [2.004, 8.288, 22.264], [4.547, 8.252, 19.393], [0.638, 4.786, 23.735], [3.118, 6.538, 21.98], [9.524, 3.198, 18.068], [5.838, 6.54, 21.786], [8.696, 1.29, 23.796], [3.445, 4.788, 23.794], [8.366, 6.542, 21.984], [4.181, 10.221, 17.823], [8.378, 1.401, 18.278], [3.569, 8.091, 17.513], [0.637, 8.289, 23.738], [9.755, 4.808, 20.063], [5.837, 10.039, 21.787], [5.668, 10.052, 19.537], [4.516, 4.767, 19.796], [0.597, 6.565, 19.711], [0.591, 3.038, 21.78], [5.886, 1.288, 23.743], [3.12, 3.039, 21.979], [8.697, 8.291, 23.796], [4.591, 3.037, 23.37], [6.798, 10.317, 17.776], [7.255, 1.29, 22.272], [3.444, 1.289, 23.793], [4.427, 6.235, 17.772], [9.538, 8.32, 16.459], [7.256, 4.79, 22.27], [1.421, 10.38, 17.96], [5.615, 6.486, 19.517], [2.979, 1.31, 18.505], [0.588, 10.037, 21.781], [7.013, 1.228, 20.046], [0.589, 6.539, 21.781], [8.698, 4.791, 23.795], [0.382, 10.009, 19.744], [7.253, 8.29, 22.273], [2.007, 4.787, 22.264], [1.777, 1.218, 20.158], [2.97, 4.742, 18.226], [5.601, 3.018, 19.613], [9.757, 1.373, 19.832], [4.588, 10.038, 23.371], [1.663, 8.392, 20.202], [9.297, 1.068, 16.471], [1.802, 4.784, 20.02], [8.355, 4.751, 18.639], [2.006, 1.289, 22.264], [9.842, 6.539, 23.367], [7.009, 4.78, 20.157], [5.886, 4.788, 23.74], [4.205, 2.958, 17.986], [4.589, 6.537, 23.37], [5.841, 3.038, 21.786], [5.597, 10.258, 16.039], [1.975, 6.77, 18.253], [9.807, 6.263, 17.972], [3.444, 8.288, 23.792], [2.085, 5.026, 16.409], [0.637, 1.29, 23.735], [7.023, 8.381, 19.969], [5.017, 8.374, 16.162], [9.31, 9.976, 18.41], [0.369, 3.067, 19.66], [3.116, 10.039, 21.98], [8.366, 10.04, 21.984], [5.885, 8.288, 23.745], [4.756, 3.348, 15.218], [6.778, 1.329, 15.046], [4.229, 3.425, 11.66], [0.918, 10.464, 14.687], [2.723, 9.93, 14.162], [0.759, 6.606, 16.283], [0.633, 7.284, 12.507], [2.065, 8.302, 15.953], [7.463, 7.159, 14.802], [0.142, 3.163, 15.281], [8.498, 8.084, 18.354], [7.03, 3.109, 18.161], [3.9, 0.54, 15.238], [1.724, 2.923, 18.167], [1.805, 4.486, 12.314], [9.729, 8.087, 19.878], [7.176, 6.439, 18.122], [0.027, 10.069, 16.437]]}, "structure_after_r2SCAN": {"cell_angstrom": [10.5, 10.5, 29.0], "elements": "O O O Si O Si Si Si Si O O O Si O O Si O O Si O Si O O Si O Si O Si O Si O O O O O Si O O Si O Si O O O O O O Si O O O O O O O Si O Si Si Si Si O Si O O O O O Si O O O O Hf O Hf Hf O O O O O O O O O Hf Hf O O O Hf O Hf O O O O Hf O Hf O O O Hf O Hf Hf O O O O Hf Hf Hf O Hf Hf O Hf O O O Hf Hf Hf O O O Hf O Hf O O O O O O O O Hf O O O Rb O O O Zr Zr Rb O Rb Rb Zr O O O O O O Zr", "tags": "101001111001011111000011000010001111110101010010000100011110101101010100221221221222211121211122222122112111212212211112111122121221112121111222111111111111111111", "positions_angstrom": [[2.885, 5.194, 10.028], [8.64, 5.703, 7.484], [1.868, 9.65, 9.026], [5.654, 4.928, 6.674], [6.681, 10.021, 8.783], [5.467, 0.549, 8.81], [0.519, 3.743, 11.694], [3.316, 4.781, 11.528], [1.588, 4.787, 9.158], [6.353, 4.644, 8.12], [8.553, 8.902, 7.366], [0.69, 2.229, 12.15], [1.719, 0.686, 8.465], [8.281, 0.715, 12.287], [7.756, 6.095, 11.769], [9.124, 10.1, 11.479], [4.298, 9.915, 8.637], [0.22, 10.236, 11.685], [2.967, 1.622, 5.896], [2.766, 3.223, 5.585], [8.082, 9.222, 8.863], [2.188, 3.916, 7.954], [7.778, 7.794, 9.629], [1.386, 0.9, 11.482], [8.873, 7.211, 5.337], [7.969, 4.474, 8.331], [9.904, 9.843, 5.325], [2.728, 4.519, 6.538], [9.518, 4.222, 12.161], [0.227, 0.651, 5.866], [0.451, 7.987, 6.706], [4.494, 1.259, 5.402], [6.852, 3.556, 11.544], [9.001, 10.118, 9.845], [8.457, 4.518, 9.817], [3.196, 8.746, 8.959], [1.53, 1.426, 9.892], [5.944, 7.936, 11.568], [8.563, 2.838, 5.943], [2.746, 0.432, 12.132], [8.208, 5.837, 5.913], [5.399, 1.576, 10.077], [2.876, 1.287, 7.49], [5.782, 1.472, 12.593], [8.455, 3.114, 7.556], [5.592, 3.574, 5.809], [10.806, 6.348, 14.528], [9.53, 8.482, 6.152], [0.432, 0.506, 7.481], [6.58, 5.996, 5.866], [1.726, 0.815, 5.204], [3.66, 8.444, 12.943], [4.114, 5.325, 6.8], [0.811, 6.047, 8.492], [7.326, 1.817, 5.527], [7.476, 7.606, 11.217], [6.694, 9.832, 13.972], [7.049, 0.794, 13.416], [4.345, 7.664, 11.76], [1.43, 6.865, 7.24], [5.57, 2.501, 11.402], [1.761, 5.754, 6.089], [8.117, 4.555, 11.378], [0.56, 4.0, 10.097], [8.563, 4.352, 5.257], [4.141, 6.047, 12.085], [5.712, 1.647, 7.641], [3.607, 7.99, 10.326], [5.797, 2.002, 6.07], [8.574, 8.6, 11.942], [2.737, 7.598, 7.871], [9.898, 2.016, 5.562], [8.984, 3.444, 21.669], [10.457, 10.443, 23.054], [5.051, 1.663, 19.59], [10.459, 3.443, 23.054], [2.62, 8.693, 21.951], [5.127, 8.62, 19.17], [1.253, 5.191, 23.422], [3.733, 6.943, 21.666], [10.104, 3.597, 17.773], [6.454, 6.945, 21.472], [9.312, 1.694, 23.482], [4.061, 5.193, 23.48], [8.982, 6.946, 21.67], [4.719, 10.572, 17.629], [8.939, 1.814, 18.013], [4.052, 8.469, 17.379], [1.252, 8.694, 23.425], [10.333, 5.211, 19.765], [6.453, 10.443, 21.473], [6.232, 10.435, 19.294], [5.091, 5.141, 19.508], [1.149, 6.957, 19.415], [1.207, 3.442, 21.466], [6.501, 1.692, 23.429], [3.735, 3.443, 21.666], [9.313, 8.695, 23.483], [5.207, 3.442, 23.056], [7.342, 10.61, 17.518], [7.87, 1.694, 21.958], [4.06, 1.694, 23.479], [4.972, 6.639, 17.536], [9.982, 8.715, 16.164], [7.872, 5.194, 21.956], [1.958, 10.806, 17.643], [6.205, 6.857, 19.244], [3.548, 1.71, 18.208], [1.204, 10.442, 21.467], [7.592, 1.62, 19.732], [1.205, 6.944, 21.467], [9.314, 5.196, 23.482], [0.965, 10.405, 19.441], [7.868, 8.694, 21.959], [2.622, 5.191, 21.951], [2.363, 1.629, 19.845], [3.551, 5.121, 17.934], [6.18, 3.41, 19.316], [10.341, 1.782, 19.536], [5.204, 10.442, 23.057], [2.278, 8.8, 19.847], [9.744, 1.459, 16.172], [2.388, 5.183, 19.704], [8.942, 5.155, 18.336], [2.621, 1.693, 21.95], [10.458, 6.944, 23.054], [7.595, 5.19, 19.843], [6.502, 5.192, 23.426], [4.782, 3.351, 17.671], [5.205, 6.942, 23.056], [6.456, 3.442, 21.472], [6.03, 10.577, 15.867], [2.5, 7.134, 17.932], [10.368, 6.653, 17.669], [4.06, 8.693, 23.478], [2.671, 5.432, 16.091], [1.252, 1.694, 23.422], [7.609, 8.772, 19.692], [5.391, 8.714, 15.932], [9.873, 10.384, 18.136], [0.953, 3.467, 19.36], [3.732, 10.443, 21.667], [8.981, 10.444, 21.67], [6.5, 8.693, 23.432], [5.152, 3.666, 14.897], [7.122, 1.63, 14.79], [4.242, 3.448, 11.608], [1.367, 10.88, 14.455], [3.12, 10.097, 14.098], [1.286, 6.956, 15.997], [0.874, 7.44, 12.179], [2.5, 8.714, 15.702], [7.812, 7.369, 14.775], [0.832, 3.471, 15.151], [9.031, 8.506, 18.074], [7.605, 3.511, 17.863], [4.295, 0.831, 15.078], [2.293, 3.32, 17.846], [1.853, 4.544, 12.284], [10.316, 8.489, 19.568], [7.738, 6.838, 17.812], [0.474, 10.459, 16.179]]}, "run_times": ["melt and quench of 2 cells with the learned potential PET-MAD, 64 runs (162 atoms): 2,123 to 4,220 s each on 4 vCPUs (AMD EPYC, Intel Xeon).", "r²SCAN relaxation, 127 runs (162 atoms): 100 to 1,238 s each on 16 vCPUs (AMD EPYC, Intel Xeon).", "HSE06 single point, 4 runs (162 atoms): 411 to 592 s each on 16 vCPUs (AMD EPYC)."]}